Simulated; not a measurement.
{"formula": "Ca2CrTaO6", "space_group": "P2_1/c", "property": "magnetic ordering temperature, exchange couplings and magnons", "method": {"name": "r²SCAN+U (U = 1 eV on Cr) fit to collinear orders' energies, with a classical Monte Carlo", "program": "The DFT code and UppASD 6.0.2", "known_error": "On oxides and fluorides with a U it was mostly too low, and came within a quarter of the measured ordering temperature for 7 of 9 in our first test but only 1 of 11 in a second, where it gave 0.1 to 2 times the measured one, and it was far too high for a ferromagnetic iodide."}, "notes": ["These values belong to the calculated collinear order, which may well not be the real one, and another order would have others.", "The couplings are from the energies of collinear orders, with the relaxed crystal held. 18 runs were made, in cells of up to 40 atoms. The k-meshes have 18 to 36 points.", "The model leaves out anisotropy, which can hold a collinear order against a small gain.", "The Curie–Weiss temperature is much rougher than an ordering temperature, and can have the wrong sign where couplings compete.", "A coupling's neighbours are the number of such pairs that an atom of its first site has, on average.", "With the same couplings, quantum spins S would have mean-field and Curie–Weiss temperatures (S + 1)/S times as large as these classical ones.", "With a U the couplings and magnons may still be too strong. Classical spins order too low, which can hide that in the temperature.", "The values leave out spin–orbit coupling.", "The remaining notes are on the crystal's structure and ground state.", "In our tests on oxides, the gap in r²SCAN with a U missed measured ones by 0.5 eV on average, and was about as often too wide as too narrow.", "r²SCAN+U can choose the wrong magnetic order, or give one to a crystal that really has none."], "caution": "Some of these results are doubtful; see the notes after them.", "values": {"neel_temperature_K": null, "mean_field_temperature_K": null, "curie_weiss_temperature_K": -58, "model_keeps_the_order": false, "magnon_bandwidth_meV": null, "mean_spins_with_what_they_induce_μB": {"Cr": 3.0}, "chief_couplings": [{"pair": "Cr–Cr", "distance_Å": 5.41, "neighbours": 2, "spins": "parallel", "J_meV": -0.83}, {"pair": "Cr–Cr", "distance_Å": 5.45, "neighbours": 8, "spins": "opposed", "J_meV": -1.18}, {"pair": "Cr–Cr", "distance_Å": 5.52, "neighbours": 2, "spins": "parallel", "J_meV": -1.18}, {"pair": "Cr–Cr", "distance_Å": 7.7, "neighbours": 2, "spins": "parallel", "J_meV": -0.21}, {"pair": "Cr–Cr", "distance_Å": 7.72, "neighbours": 2, "spins": "parallel", "J_meV": -0.51}]}, "structure": {"cell": {"a": 5.406, "b": 5.517, "c": 9.393, "beta": 124.93}, "sites": [["Ca", "4e", 0.2383, 0.0454, 0.7486], ["Cr", "2a", 0, 0, 0], ["Ta", "2d", 0.5, 0, 0.5], ["O", "4e", 0.1639, 0.2067, 0.4574], ["O", "4e", 0.2495, 0.7088, 0.455], ["O", "4e", 0.3343, 0.0235, 0.2503]], "relaxed_in": "r²SCAN+U (U = 1 eV on Cr)", "starting_structure": "a calculated one from the Materials Project"}, "ground_state": {"method": "r²SCAN+U", "program": "dft", "energy_above_hull_meV_per_atom": 0, "magnetic_order": "antiferromagnetic"}, "notes_on_the_results": {"notes": ["They are fitted to E = −Σ J e·e over pairs of unit vectors, so a positive J favours parallel spins. There are 7 couplings, out to 9.4 Å, which take in those of longer bonds. Of the couplings, 1 is too small to tell from none, and taken as none. The fit has no separate term for one bond within that reach. The fit misses the energies by 0.03 meV per spin, where those energies span 9.4 meV per spin.", "All of one atom's couplings add up to: Cr +3.94 meV. In such a sum each counts as positive where it favours this order. In the model, parallel spins lie 9.4 meV per spin above this order, with the structure held.", "Cooled in UppASD, the model ends in a spiral or canted state, 0.32 meV per spin below this order. That gain is 14.1% of the cooled state's energy. In that state the Cr–Cr pairs at 5.45 Å that are opposed in this order have a mean cosine of −0.68, and the Cr–Cr pairs at 5.52 Å that are parallel in this order have a mean cosine of 0.00.", "In a classical Monte Carlo (UppASD) the cooled state orders at 7.3 K, against 18 K in mean field. Since that state isn't the collinear order that was calculated, neither of its temperatures is given as a value.", "The remaining notes are on the crystal's structure and ground state.", "Learned potentials relaxed some other structures of this formula and put them higher, and DFT didn't calculate them, so one may still be lower."]}, "run_times": {"this_property": ["r²SCAN+U single point, 17 runs (spin-polarised): from 9 s (40 atoms, 18 k-points) to 34 s (40 atoms, 3×3×3 k-mesh) on 16 vCPUs (AMD EPYC), summing to 5.3 min.", "r²SCAN+U single point (20 atoms, 36 k-points, spin-polarised): 19 s on 4 vCPUs (AMD EPYC).", "UppASD, classical Heisenberg Monte Carlo temperature scan with the model's ground state (2 spins and 16 couplings per cell, supercells of some thousands of spins): 24 s on 16 vCPUs (AMD EPYC).", "Together these used 92 vCPU-minutes."]}}